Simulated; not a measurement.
{"material": "amorphous Ti₄₀La₃₇Bi₂₃ oxide", "family": "optical oxide films and glasses", "design": {"base": "Ti", "second": "Bi", "second_percent": 23, "third": "La", "third_percent": 37, "fourth": null, "fourth_percent": 0}, "nominal_atomic_percent": {"Bi": 8.52, "La": 13.7, "O": 62.96, "Ti": 14.81}, "method": "One cell of this glass, which learned potentials quenched from the melt and DFT then relaxed. One cell's values scatter about the glass's. Springs kept the hot anions from pairing. So fast a quench leaves more disorder than a real glass has, and the composition may really crystallise or unmix. VASP then calculated the cells in r²SCAN+rVV10 at one k-point, without spin. A cell counts as relaxed if no force is over 0.15 eV/Å. A learned potential proposes how the ions follow a strain or a field, and directions in which it slides are pinned. That can leave one cell's modulus a fifth too high. The moduli are Voigt's averages, an upper bound. Neighbours are counted within 1.32 times the cation's usual distance to its three nearest anions, and their means are over the cations. The mean bond length averages each kind of bond's median. The formation energy is from the elements' crystals and molecules, whose runs had their own cutoff and k-meshes, with no correction. ε∞ and the Born charges are plain r²SCAN's. ε∞ and the Born charges are from our DFT code, by perturbation theory on a 3×3×3 mesh, and the ions' part of κ from its r²SCAN+rVV10 forces at one k-point. For the charges and the ions' part, our DFT code first relaxed each cell's atoms and volume again, in r²SCAN+rVV10. ε∞, the other values and any relaxed structure shown are of the cells as VASP had relaxed them. The spectrum is VASP's r²SCAN+U, with a U of 3 eV on La's 4f shell, in Dudarev's form. It is of independent electrons on a 2×2×2 mesh, with the empty bands raised by HSE06's shift from r²SCAN+U's levels. Tauc's line is fitted where α is 30,000 to 200,000 per cm, and no gap is given where it ends well below the cells' lowest transitions. The index is at 633 nm, from our DFT code's ε∞, with that spectrum's dispersion.", "check_against_measurements": {"summary": "Against measurements on dense films and bulk glasses of oxides and oxynitrides, this method's mean error, and its root-mean-square error in a change, were: density 1% low and 5% (45 cases); Young's modulus 18% low and 21% (29 cases); index 1% high and 3% (34 cases); dielectric constant κ 3% low and 37% (76 cases); Tauc gap 13% low and 23% (31 cases, and 1 with no value). Over amorphous materials of all sorts, they were 1% high and 2% for 50 bond lengths, and 1% high and 13% for 53 coordination numbers. No formation energy or thermal conductivity was compared. Those cases had ε∞, the Born charges and the forces from VASP, so the index and κ with our DFT code's haven't been compared with measurements. Those cases had no U on La, so the Tauc gap and the index with it haven't been compared with measurements.", "properties": {"density": {"bar": "met", "least_change_taken_as_resolved": "12%"}, "Young's modulus": {"bar": "missed, with an error in a change of 21% (23% among films), against a bar of 11% and 64% for predicting no change", "least_change_taken_as_resolved": "26%"}, "refractive index": {"bar": "missed, with an error in a change of 4.1% among films, against a bar of 3.5% and 19% for predicting no change", "least_change_taken_as_resolved": "7%"}, "dielectric constant κ": {"bar": "missed, with an error in a change of 37% (45% among films), against a bar of 15% and 90% for predicting no change", "least_change_taken_as_resolved": "57%"}, "Tauc gap": {"bar": "missed, with an error in a change of 23%, against a bar of 9% and 39% for predicting no change", "least_change_taken_as_resolved": "26%"}, "mean bond length": {"bar": "missed, with an error in a change of 2.7% among films, against a bar of 2% and 22% for predicting no change", "least_change_taken_as_resolved": "4%"}, "mean coordination number": {"bar": "missed, with an error in a change of 13% (15% among films), against a bar of 10% and 69% for predicting no change", "least_change_taken_as_resolved": "17%"}}}, "known_limit": "In the comparison with measurements, five of nine films with much La or Zr had a calculated κ of 1.6 to 1.8 times the measured one, though two of LaLuO₃ had a third too little. So a rise in κ that comes from adding either may not be real.", "atoms_in_the_cell": {"Bi": 8, "La": 14, "O": 63, "Ti": 15}, "density_g_per_cm3": 5.972, "youngs_modulus_gpa": 71.898, "mean_coordination": 5.838, "mean_bond_length_angstrom": 2.239, "formation_energy_ev_per_atom": -3.115, "static_dielectric_constant": 22.904, "refractive_index": 2.214, "tauc_gap_ev": 4.291, "bulk_modulus_gpa": 60.759, "shear_modulus_gpa": 27.594, "electronic_dielectric_constant": 4.675, "hse06_gap_between_levels_at_gamma_ev": 4.315, "failures": [], "structure_from_the_learned_potential": {"cubic_cell_side_angstrom": 11.407, "positions_angstrom": {"Bi": [[1.401, 7.586, 6.964], [5.754, 3.514, 2.007], [4.479, 1.759, 7.568], [8.849, 5.367, 8.305], [11.12, 1.122, 9.334], [9.616, 1.396, 5.808], [9.609, 9.209, 7.258], [0.245, 7.224, 2.964]], "La": [[3.149, 7.174, 10.587], [6.691, 3.518, 5.775], [8.139, 6.151, 0.808], [5.474, 9.786, 1.248], [1.79, 4.139, 8.039], [5.117, 6.376, 7.568], [6.676, 0.031, 4.644], [3.714, 9.327, 4.643], [7.65, 0.498, 8.816], [2.106, 3.608, 1.126], [10.44, 8.751, 10.826], [0.303, 10.569, 3.732], [8.634, 9.184, 2.906], [4.291, 1.207, 10.849]], "O": [[4.828, 10.867, 6.187], [9.253, 7.018, 6.641], [6.699, 11.378, 11.117], [4.16, 11.379, 8.744], [6.396, 4.354, 8.082], [1.289, 4.3, 10.409], [4.809, 5.6, 9.848], [11.206, 5.378, 8.479], [7.401, 4.149, 10.815], [4.293, 4.422, 6.103], [7.174, 7.012, 8.665], [10.52, 8.593, 4.078], [3.751, 1.9, 1.958], [4.6, 11.034, 3.205], [5.651, 8.22, 6.017], [8.485, 2.178, 1.248], [4.806, 3.41, 0.137], [4.901, 8.427, 9.173], [6.798, 5.85, 5.558], [4.15, 7.946, 1.356], [9.354, 1.123, 10.6], [8.726, 9.294, 9.216], [5.998, 2.018, 9.358], [1.682, 8.639, 4.024], [7.027, 8.317, 11.321], [0.437, 10.685, 10.153], [11.364, 8.616, 8.216], [5.903, 5.714, 1.658], [1.38, 4.551, 3.219], [8.024, 7.133, 3.859], [0.735, 7.023, 10.826], [0.208, 0.262, 5.804], [2.278, 1.597, 7.421], [0.809, 10.069, 1.48], [9.347, 10.359, 0.912], [2.592, 6.415, 8.273], [7.423, 1.306, 6.598], [7.967, 2.202, 4.07], [9.89, 7.591, 1.527], [10.609, 5.772, 4.343], [7.293, 11.227, 2.276], [2.97, 5.719, 1.008], [3.109, 8.925, 7.02], [0.391, 2.959, 6.052], [9.881, 0.244, 7.868], [10.694, 2.846, 3.6], [2.36, 0.218, 4.444], [6.235, 8.928, 3.454], [3.797, 3.138, 9.065], [8.919, 4.358, 5.92], [9.515, 6.445, 10.236], [6.528, 9.977, 8.14], [1.797, 1.344, 0.078], [4.089, 4.431, 3.06], [5.268, 1.947, 4.432], [3.382, 10.438, 0.033], [1.715, 5.156, 5.653], [2.675, 2.652, 4.676], [10.181, 4.282, 0.207], [4.405, 6.867, 4.01], [9.148, 11.017, 4.615], [9.418, 3.193, 9.132], [8.329, 4.62, 2.712]], "Ti": [[5.639, 3.997, 9.773], [8.835, 6.04, 5.176], [8.188, 0.308, 0.769], [3.163, 4.431, 4.719], [6.18, 7.354, 4.545], [11.258, 5.509, 10.325], [6.866, 8.535, 9.48], [3.798, 1.235, 3.621], [8.994, 3.009, 2.863], [8.976, 3.14, 10.878], [1.54, 1.484, 5.797], [1.632, 10.948, 0.166], [4.269, 6.33, 2.166], [4.669, 9.893, 7.761], [0.231, 4.231, 4.546]]}}, "structure_relaxed_by_dft": {"cubic_cell_side_angstrom": 11.41, "positions_angstrom": {"Bi": [[1.369, 7.564, 6.912], [5.716, 3.455, 2.002], [4.54, 1.748, 7.551], [8.92, 5.407, 8.278], [11.124, 1.058, 9.335], [9.566, 1.411, 5.903], [9.519, 9.21, 7.227], [0.243, 7.243, 2.988]], "La": [[3.164, 7.118, 10.518], [6.68, 3.525, 5.725], [8.176, 6.099, 0.826], [5.457, 9.819, 1.254], [1.81, 4.14, 8.031], [5.125, 6.353, 7.527], [6.678, 0.017, 4.644], [3.721, 9.311, 4.678], [7.602, 0.42, 8.864], [2.054, 3.63, 1.161], [10.402, 8.732, 10.776], [0.271, 10.528, 3.966], [8.649, 9.177, 2.844], [4.224, 1.243, 10.82]], "O": [[4.838, 10.848, 6.205], [9.244, 6.982, 6.601], [6.658, 11.403, 11.166], [4.155, 11.371, 8.746], [6.377, 4.29, 8.012], [1.307, 4.32, 10.399], [4.862, 5.579, 9.816], [11.25, 5.461, 8.455], [7.485, 4.117, 10.743], [4.289, 4.432, 6.045], [7.192, 6.991, 8.622], [10.448, 8.57, 4.119], [3.771, 1.933, 1.943], [4.56, 11.034, 3.2], [5.638, 8.193, 5.986], [8.557, 2.185, 1.26], [4.853, 3.402, 0.094], [4.9, 8.403, 9.202], [6.804, 5.857, 5.508], [4.208, 7.922, 1.261], [9.339, 1.115, 10.59], [8.679, 9.292, 9.229], [6.0, 1.994, 9.348], [1.612, 8.549, 4.364], [7.055, 8.269, 11.344], [0.439, 10.636, 10.289], [11.314, 8.68, 8.156], [5.932, 5.661, 1.617], [1.368, 4.666, 3.192], [7.995, 7.115, 3.763], [0.735, 7.038, 10.809], [0.198, 0.359, 5.928], [2.322, 1.671, 7.397], [0.803, 10.226, 1.717], [9.305, 10.346, 0.85], [2.656, 6.38, 8.223], [7.379, 1.307, 6.639], [8.005, 2.146, 4.109], [9.912, 7.575, 1.502], [10.613, 5.793, 4.31], [7.324, 11.249, 2.304], [2.989, 5.703, 0.963], [3.122, 8.891, 7.031], [0.412, 3.049, 6.078], [9.815, 0.176, 7.891], [10.744, 2.872, 3.581], [2.356, 0.247, 4.505], [6.252, 8.997, 3.49], [3.827, 3.146, 9.05], [8.928, 4.344, 5.827], [9.518, 6.44, 10.199], [6.512, 9.925, 8.143], [1.72, 1.391, 0.107], [4.072, 4.446, 3.005], [5.244, 1.943, 4.42], [3.337, 10.517, 0.139], [1.717, 5.223, 5.628], [2.615, 2.714, 4.59], [10.217, 4.327, 0.249], [4.416, 6.896, 3.932], [9.162, 11.008, 4.719], [9.66, 3.188, 9.178], [8.318, 4.586, 2.781]], "Ti": [[5.682, 3.974, 9.732], [8.809, 6.021, 5.112], [8.183, 0.321, 0.773], [3.147, 4.483, 4.673], [6.182, 7.365, 4.492], [11.286, 5.517, 10.317], [6.855, 8.479, 9.503], [3.773, 1.228, 3.616], [9.019, 2.985, 2.896], [9.06, 3.141, 10.877], [1.542, 1.56, 5.8], [1.584, 11.0, 0.308], [4.304, 6.314, 2.092], [4.647, 9.87, 7.78], [0.241, 4.264, 4.541]]}}, "run_times": ["r²SCAN response to a field in our DFT code, 8 runs (97 to 100 atoms): 35 to 44 s each on one H100.", "r²SCAN+rVV10 relaxation in our DFT code, 4 runs (97 to 100 atoms): 114 to 137 s each on 8 vCPUs (AMD EPYC, Intel Xeon).", "r²SCAN+rVV10 force constants in our DFT code, along moves proposed by the learned potential PET-MAD-S 1.6, 4 runs (97 to 100 atoms): 185 to 230 s each on 8 vCPUs (AMD EPYC, Intel Xeon)."]}